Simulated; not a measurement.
{"series": "Ions by the loss of Cl from ScClₙ, in the gas", "what_changes": "the number of Cl ligands, n", "about": "These values are gathered from the members' own records, and the series may have further members that aren't given here. A pair of members is compared in the methods that have both. The methods disagree on it if two put it in opposite orders, each by more than any stated margin, and it's otherwise too close to tell if one is within that margin. Signs are counted likewise. A percentage is null where the mean size is within the margin. Agreement between methods doesn't show that they're right.", "quantities": [{"quantity": "the threshold at 0 K of dissociative attachment, with the electron on what is lost, in eV", "methods_and_checks": ["A threshold is the least energy that an electron has to bring for the parts at rest, with no barrier or resonance calculated, and a negative one means that the step gives out energy. Single points in PySCF, in a triple-zeta basis with diffuse functions (quadruple zeta for CCSD(T)), on ωB97X-D3(BJ) structures, with a shared spin–orbit shift and, unless the value is vertical, zero-point energy. A member may never have been made. Each ion has the lowest form that any start reached. Other isomers weren't searched for, and may lie lower. Thresholds of attachment aren't checked against measurements."], "members": [{"member": "e⁻ + ScCl → Sc + Cl⁻", "note": "The methods disagree on the spin of ScCl: the triplet is lower in PBE0-D3(BJ) and r²SCAN-D4, by up to 0.09 eV. The relaxed ScCl is taken as the singlet in every method. In ωB97M-V, ScCl is a mixture of spins (⟨S²⟩ is 0.41, against 0.00 for a pure singlet), and no energy is corrected for that.", "ωB97M-V": 0.93, "PBE0-D3(BJ)": 1.12, "r²SCAN-D4": 1.38, "B2GP-PLYP-D3(BJ)": 0.97, "CCSD(T)": 1.01}, {"member": "e⁻ + ScCl2 → ScCl + Cl⁻", "note": "The methods disagree on the spin of ScCl: the triplet is lower in PBE0-D3(BJ) and r²SCAN-D4, by up to 0.09 eV. The relaxed ScCl is taken as the singlet in every method. In ωB97M-V, ScCl is a mixture of spins (⟨S²⟩ is 0.41, against 0.00 for a pure singlet), and no energy is corrected for that.", "ωB97M-V": 1.38, "PBE0-D3(BJ)": 1.45, "r²SCAN-D4": 1.51, "B2GP-PLYP-D3(BJ)": 1.45, "CCSD(T)": 1.3}, {"member": "e⁻ + ScCl3 → ScCl2 + Cl⁻", "note": "ωB97M-V is 0.43 eV from CCSD(T) for this value, so the main value is unsure.", "ωB97M-V": 1.51, "PBE0-D3(BJ)": 1.68, "r²SCAN-D4": 1.71, "B2GP-PLYP-D3(BJ)": 1.8, "CCSD(T)": 1.93}], "agreement": {"margin": 0.05, "all methods": {"on_each_member's_sign": {"agree": 3, "disagree": 0}, "on_each_pair's_order": {"agree": 3, "disagree": 0}}, "PBE0-D3(BJ) against ωB97M-V": {"on_each_member's_sign": {"agree": 3, "disagree": 0}, "on_each_pair's_order": {"agree": 3, "disagree": 0}, "mean_difference": 0.143, "mean_absolute_difference_as_percent_of_the_mean_size": 11.3, "mean_absolute_difference_in_changes_between_members_as_percent_of_their_mean_size": 20.7}, "r²SCAN-D4 against ωB97M-V": {"on_each_member's_sign": {"agree": 3, "disagree": 0}, "on_each_pair's_order": {"agree": 3, "disagree": 0}, "mean_difference": 0.26, "mean_absolute_difference_as_percent_of_the_mean_size": 20.4, "mean_absolute_difference_in_changes_between_members_as_percent_of_their_mean_size": 55.2}, "B2GP-PLYP-D3(BJ) against ωB97M-V": {"on_each_member's_sign": {"agree": 3, "disagree": 0}, "on_each_pair's_order": {"agree": 3, "disagree": 0}, "mean_difference": 0.133, "mean_absolute_difference_as_percent_of_the_mean_size": 10.5, "mean_absolute_difference_in_changes_between_members_as_percent_of_their_mean_size": 43.1}, "CCSD(T) against ωB97M-V": {"on_each_member's_sign": {"agree": 3, "disagree": 0}, "on_each_pair's_order": {"agree": 3, "disagree": 0}, "mean_difference": 0.14, "mean_absolute_difference_as_percent_of_the_mean_size": 15.2, "mean_absolute_difference_in_changes_between_members_as_percent_of_their_mean_size": 86.2}}}, {"quantity": "the threshold at 0 K of dissociative ionisation, in eV", "methods_and_checks": ["A threshold is the least energy that an electron has to bring for the parts at rest, with no barrier or resonance calculated, and a negative one means that the step gives out energy. Single points in PySCF, in a triple-zeta basis with diffuse functions (quadruple zeta for CCSD(T)), on ωB97X-D3(BJ) structures, with a shared spin–orbit shift and, unless the value is vertical, zero-point energy. A member may never have been made. Each ion has the lowest form that any start reached. Other isomers weren't searched for, and may lie lower. The check that follows covers only the members that are marked as within it. On 16 measured thresholds of dissociative ionisation (of halomethanes, three hydrides and three carbonyls), ωB97M-V is off by a mean of 0.25 eV (2.1%), which passes the limit of 3% that was set beforehand, as do its trends."], "members": [{"member": "e⁻ + ScCl → Sc⁺ + Cl + 2 e⁻", "note": "The methods disagree on the spin of ScCl: the triplet is lower in PBE0-D3(BJ) and r²SCAN-D4, by up to 0.09 eV. The relaxed ScCl is taken as the singlet in every method. In ωB97M-V, ScCl is a mixture of spins (⟨S²⟩ is 0.41, against 0.00 for a pure singlet), and no energy is corrected for that. Its own record has more doubts.", "ωB97M-V": 10.99, "PBE0-D3(BJ)": 10.98, "r²SCAN-D4": 11.08, "B2GP-PLYP-D3(BJ)": 10.95, "CCSD(T)": 11.09}, {"member": "e⁻ + ScCl2 → ScCl⁺ + Cl + 2 e⁻", "ωB97M-V": 11.44, "PBE0-D3(BJ)": 11.39, "r²SCAN-D4": 11.58, "B2GP-PLYP-D3(BJ)": 11.47, "CCSD(T)": 11.5}, {"member": "e⁻ + ScCl3 → ScCl2⁺ + Cl + 2 e⁻", "ωB97M-V": 12.27, "PBE0-D3(BJ)": 12.21, "r²SCAN-D4": 12.22, "B2GP-PLYP-D3(BJ)": 12.32, "CCSD(T)": 12.38}], "agreement": {"margin": 0.05, "all methods": {"on_each_member's_sign": {"agree": 3, "disagree": 0}, "on_each_pair's_order": {"agree": 3, "disagree": 0}}, "PBE0-D3(BJ) against ωB97M-V": {"on_each_member's_sign": {"agree": 3, "disagree": 0}, "on_each_pair's_order": {"agree": 3, "disagree": 0}, "mean_difference": -0.04, "mean_absolute_difference_as_percent_of_the_mean_size": 0.3, "mean_absolute_difference_in_changes_between_members_as_percent_of_their_mean_size": 3.9}, "r²SCAN-D4 against ωB97M-V": {"on_each_member's_sign": {"agree": 3, "disagree": 0}, "on_each_pair's_order": {"agree": 3, "disagree": 0}, "mean_difference": 0.06, "mean_absolute_difference_as_percent_of_the_mean_size": 0.8, "mean_absolute_difference_in_changes_between_members_as_percent_of_their_mean_size": 14.8}, "B2GP-PLYP-D3(BJ) against ωB97M-V": {"on_each_member's_sign": {"agree": 3, "disagree": 0}, "on_each_pair's_order": {"agree": 3, "disagree": 0}, "mean_difference": 0.0133, "mean_absolute_difference_as_percent_of_the_mean_size": 0.3, "mean_absolute_difference_in_changes_between_members_as_percent_of_their_mean_size": 7.0}, "CCSD(T) against ωB97M-V": {"on_each_member's_sign": {"agree": 3, "disagree": 0}, "on_each_pair's_order": {"agree": 3, "disagree": 0}, "mean_difference": 0.09, "mean_absolute_difference_as_percent_of_the_mean_size": 0.8, "mean_absolute_difference_in_changes_between_members_as_percent_of_their_mean_size": 3.9}}}, {"quantity": "the threshold at 0 K of dissociative attachment, with the electron on what remains, in eV", "methods_and_checks": ["A threshold is the least energy that an electron has to bring for the parts at rest, with no barrier or resonance calculated, and a negative one means that the step gives out energy. Single points in PySCF, in a triple-zeta basis with diffuse functions (quadruple zeta for CCSD(T)), on ωB97X-D3(BJ) structures, with a shared spin–orbit shift and, unless the value is vertical, zero-point energy. A member may never have been made. Each ion has the lowest form that any start reached. Other isomers weren't searched for, and may lie lower. Thresholds of attachment aren't checked against measurements."], "members": [{"member": "e⁻ + ScCl2 → ScCl⁻ + Cl", "ωB97M-V": 3.87, "PBE0-D3(BJ)": 3.83, "r²SCAN-D4": 4.05, "B2GP-PLYP-D3(BJ)": 3.84, "CCSD(T)": 3.66}, {"member": "e⁻ + ScCl3 → ScCl2⁻ + Cl", "note": "In the reference determinant of CCSD(T), ScCl2⁻ is a mixture of spins (⟨S²⟩ is 0.34, against 0.00 for a pure singlet), which makes CCSD(T) less sure.", "ωB97M-V": 3.53, "PBE0-D3(BJ)": 3.7, "r²SCAN-D4": 3.84, "B2GP-PLYP-D3(BJ)": 3.68, "CCSD(T)": 3.7}], "agreement": {"margin": 0.05, "all methods": {"on_each_member's_sign": {"agree": 2, "disagree": 0}, "on_each_pair's_order": {"agree": 0, "disagree": 0, "too_close_to_tell": 1}}, "PBE0-D3(BJ) against ωB97M-V": {"on_each_member's_sign": {"agree": 2, "disagree": 0}, "on_each_pair's_order": {"agree": 1, "disagree": 0}, "mean_difference": 0.065, "mean_absolute_difference_as_percent_of_the_mean_size": 2.8, "mean_absolute_difference_in_changes_between_members_as_percent_of_their_mean_size": 61.8}, "r²SCAN-D4 against ωB97M-V": {"on_each_member's_sign": {"agree": 2, "disagree": 0}, "on_each_pair's_order": {"agree": 1, "disagree": 0}, "mean_difference": 0.245, "mean_absolute_difference_as_percent_of_the_mean_size": 6.6, "mean_absolute_difference_in_changes_between_members_as_percent_of_their_mean_size": 38.2}, "B2GP-PLYP-D3(BJ) against ωB97M-V": {"on_each_member's_sign": {"agree": 2, "disagree": 0}, "on_each_pair's_order": {"agree": 1, "disagree": 0}, "mean_difference": 0.06, "mean_absolute_difference_as_percent_of_the_mean_size": 2.4, "mean_absolute_difference_in_changes_between_members_as_percent_of_their_mean_size": 52.9}, "CCSD(T) against ωB97M-V": {"on_each_member's_sign": {"agree": 2, "disagree": 0}, "on_each_pair's_order": {"agree": 0, "disagree": 0, "too_close_to_tell": 1}, "mean_difference": -0.02, "mean_absolute_difference_as_percent_of_the_mean_size": 5.1, "mean_absolute_difference_in_changes_between_members_as_percent_of_their_mean_size": 111.8}}}]}